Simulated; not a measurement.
{"formula": "CaMnCuC", "space_group": "P4/nmm", "property": "magnetocrystalline anisotropy and orbital moments", "method": {"name": "r²SCAN with spin–orbit coupling, in the projected form, by second variation, summed by tetrahedra", "program": "dft", "known_error": "On 20 ferromagnetic metals in our tests, given their measured structures and orders, it had the measured easy direction for 16 and the anisotropy constant within a factor of two for 10, but another order can reverse its sign. r²SCAN has no unique form for spins that can tilt. On 60 random magnets with small cells, in the DFT code but with smearing, older PAW data and coarser k-meshes, the spin–orbit part in its multicollinear form, which we trust less, differed from the projected form's by a median of 21%, and had the other sign for 6. In the projected form, second variation came within 10% of self-consistent runs for 56 of the 58 of those that had both."}, "notes": ["The anisotropy field is 2K/M, the magnetic hardness is √(K/μ₀M²), and the bound on the energy product is for a coercivity as large as that field.", "The anisotropy is for 0 K, and includes the dipolar energy. We haven't tested the orbital moments against measurements.", "The remaining notes are on the crystal's structure and ground state.", "r²SCAN can give a metal moments that are too large, or that the real one lacks, and can choose the wrong order."], "caution": "The crystal's structure or ground state is in some doubt; see the notes after the results.", "structure": {"origin_choice": 2, "cell": {"a": 3.41, "c": 10.182}, "sites": [["Ca", "2c", 0.25, 0.25, 0.2531], ["Mn", "2a", 0.75, 0.25, 0], ["Cu", "2b", 0.75, 0.25, 0.5], ["C", "2c", 0.25, 0.25, 0.8982]], "relaxed_in": "r²SCAN", "starting_structure": "a calculated one from the Alexandria database"}, "values": {"anisotropy_constant_MJ_per_m3": 1.18, "anisotropy_energy_meV_per_magnetic_atom": 0.43, "easy_axis": "c", "direction_is_clear_of_the_k_point_error": true, "anisotropy_field_T": 7.4, "magnetic_hardness_parameter": 3.04, "bound_on_the_energy_product_kJ_per_m3": 32, "spin_magnetisation_T": 0.4, "orbital_moments_μB": {"spins along c": {"Mn": 0.023}, "spins along a": {"Mn": 0.011}}}, "ground_state": {"method": "r²SCAN", "program": "dft", "energy_above_hull_meV_per_atom": 152, "magnetic_order": "ferromagnetic", "kind_of_order_is_decided_in_this_method": false}, "notes_on_the_results": {"notes": ["Spin–orbit coupling is added to the collinear state by second variation. In r²SCAN the spin moments within atomic spheres are Mn 1.90, C −0.14 μB.", "The easy axis is c. Spins at right angles to it, along a, cost 0.43 meV per magnetic atom more, so K = 1.18 MJ/m³, to within about 0.01 from the k-points and how they are summed.", "In meV per magnetic atom, the energy along a less that along c is made of +0.50 from spin–orbit coupling in second variation with smearing, +0.01 from removing the smearing and −0.08 from the dipolar fields between the atoms (without a sample's shape). Half the change in each element's spin–orbit energy is Ca +0.00, Mn +0.50, Cu +0.00, C +0.00. That splits what two elements cause together equally between them, and would add up to the first part if second order were exact.", "Orbital moments are means over a site's atoms, projected on orthogonalised (Löwdin) atomic orbitals, in second variation, and positive where parallel to the atom's spin.", "The dipolar part is summed over the spin density of the run without spin–orbit coupling. It leaves out each atom's field on itself, taking an atom to be all the points that lie nearest to it. With touching spheres as the atoms, it would be −0.07 meV per magnetic atom, in place of −0.08.", "In its projected form, r²SCAN sees the spin density only along the direction that is being tested, so a tilt of the spins away from that direction has no exchange field.", "The finest k-mesh has 3,456 points. The directions' energies are summed on it by tetrahedra, which have no smearing but converge more slowly with the k-mesh. The density, the spin and orbital moments and the elements' shares have a Gaussian smearing of 0.1 eV. The PAW data and the cutoff, of 528 eV, are the defaults of the DFT code.", "The remaining notes are on the crystal's structure and ground state.", "The magnetic order is undecided, since the lowest states are too close to rank with confidence."]}, "run_times": {"this_property": ["r²SCAN single point (8 atoms, 432 k-points, spin-polarised): 14 s on 4 vCPUs (Intel Xeon).", "NumPy and SciPy, dipolar sum over the spin density: 2 s on 4 vCPUs (Intel Xeon).", "r²SCAN single point with force-theorem magnetic anisotropy, continued from the converged state (8 atoms, 432 k-points, 3,456-point k-mesh for the non-self-consistent bands, spin-polarised): 2.2 min on 4 vCPUs (Intel Xeon).", "Together these used 9.9 vCPU-minutes."]}}